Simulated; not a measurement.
{"material": "Pm-3m HoRh(100) on Fm-3m VN(100)", "family": "joints between two conductors", "design": {"substrate": "VN", "film": "HoRh", "fit": 1}, "method": "One abrupt interface between two stoichiometric slabs in vacuum, at 0 K, with the film strained to the substrate. Indices are on the axes of each space group's standard setting. Each crystal was relaxed beforehand in r²SCAN+rVV10 in VASP. The learned potential PET-MAD ranked its faces and endings, and with D3 chose the arrangement, and but for magnetic metals and some other magnets set the film's thinning and inner displacements and each slab's far face, which DFT holds as they are. r²SCAN+rVV10 in our DFT code (PAW, 480 eV, dipole correction) relaxed up to 6 Å on each side of the interface, and the same atoms of each slab alone, for up to three pairs of endings. The values are those of the pair with the highest work of separation less the cost of its two cuts, which is the potential's less what the bare slabs gain in DFT.", "check_against_measurements": {"summary": "The works were compared with published values for 30 pairs. The 6 pairs of solid elements, whose values rest on estimated surface energies, were 0.27 J/m² off (root mean square), but the 24 of a metal on a carbide, nitride or boride, mostly measured as liquid drops and then raised by 28% (the median by which the solid metals' calculated surface energies exceed their liquids' measured surface tensions), were 1.3 J/m² too high on average, and their differences hardly beat predicting none (1.15 against 1.26 J/m²). The work functions of 41 faces, nearly all of elements, were 0.31 eV off, and 0.11 eV too low on average. Works between other compounds, and the distance, are unchecked. About a fifth of the library was added after this comparison: most of its magnets, ordered alloys and semimetals, every crystal of over 24 atoms, and those with Pr, Nd or a noble gas.", "properties": {"work of separation": {"bar": "missed, with an error in a change of 1.18 J/m², against a bar of 0.45 and 1.44 for predicting no change", "least_change_taken_as_resolved": "1.45 J/m²"}, "contact potential": {"bar": "missed, with an error in a change of 0.41 eV, against a bar of 0.30 and 0.82 for predicting no change", "least_change_taken_as_resolved": "0.45 eV"}}}, "known_limit": "Where our DFT code holds a lanthanide's 4f shell in the core, it uses pslibrary's PAW files with an added f projector. That projector was set by agreement with VASP, so a repeat in VASP isn't wholly independent.", "warnings": ["VN is taken to have no magnetic order, and so has no spin here, whether or not r²SCAN would give it a moment.", "The 4f electrons of Ho are held in the core, as for a trivalent atom, by pslibrary's PAW files with an added f projector that was set by agreement with VASP.", "Nothing tests how far the two crystals would react in time, or whether this interface could be grown. Other faces, endings or oxygen contents can give very different values."], "substrate": {"formula": "VN", "space_group": "Fm-3m", "lattice_lengths_A": [4.099, 4.099, 4.099], "face": "(100)", "cells_in_the_ending": 1, "outer_planes_before_relaxing": "VN, VN at 2.0 Å", "on_the_relaxed_bare_face": "each element's outermost atom lies at a depth of 0.0 Å for N and 0.3 Å for V", "bare_work_function_eV": 3.74}, "film": {"formula": "HoRh", "space_group": "Pm-3m", "lattice_lengths_A": [3.374, 3.374, 3.374], "face": "(100)", "cells_in_the_ending": 1, "outer_planes_before_relaxing": "Ho, Rh at 1.7 Å", "on_the_relaxed_bare_face": "each element's outermost atom lies at a depth of 0.0 Å for Ho and 1.6 Å for Rh", "note": "The lattice lengths are the unstrained crystal's, and the bare levels the strained film's.", "bare_work_function_eV": 4.01}, "fit": "4 cells of HoRh(100) on 5 of VN(100), with [001] along [01-3], in 42.0 Å² and 92 atoms; the film is strained by −4.0% and −4.0% in the plane and +4.5% along its normal", "values": {"work_of_separation_J_per_m2": 2.74, "shortest_distance_across_A": 2.37, "contact_potential_eV": 0.27}, "standard_errors": {"work_of_separation_J_per_m2": 0.07, "contact_potential_eV": 0.23, "shortest_distance_across_A": 0.15}, "definitions": {"work_of_separation_J_per_m2": "The energy to part the interface into two relaxed slabs, with the film still strained.", "shortest_distance_across_A": "The shortest distance between an atom of the substrate and one of the film.", "contact_potential_eV": "The film's work function less the substrate's, on the bare faces that join.", "standard_errors": "Rough allowances for tied endings, a field in a slab, charge in r²SCAN's bands or a semimetal's gap on the k-mesh. They aren't statistical, and leave out the method's own error."}, "search": ["the learned potential PET-MAD, with D3's dispersion, relaxed 32 placings of 2 pairs of endings, and has a work of separation of 2.55 J/m² for this one", "VN ends, before relaxing and in one cell of its face, in VN, VN at 2.0 Å", "HoRh ends, before relaxing and in one cell of its face, in Ho, Rh at 1.7 Å", "the potential has no spin, and was given Y in place of Ho"], "other_endings": ["in the same DFT with HoRh ending in Rh, Ho at 1.7 Å, which ranks 0.15 J/m² behind: contact potential +0.73 eV and work of separation 2.60 J/m², with a bare work function of 4.46 eV for HoRh and Rh–N nearest across (its joined cell's furthest atom, of Ho, moved 0.71 Å)", "another pair of endings ties with the first, in this ranking or in the potential's alone, so its values could have come first"], "bonding": "shortest distance across 2.37 Å (Ho–N, the film's atom first); contacts within 1.17 times their covalent radii and 0.7 Å of both atoms' shortest: Ho–N 9.5 per nm² at 2.37–2.38 Å, Ho–V 9.5 per nm² at 3.01–3.03 Å", "structure": {"cell_A": [[2.899, 5.797, 0.0], [-5.797, 2.899, 0.0], [0.0, 0.0, 38.4]], "symbols": "V N V N V N V N V N V N V N V N V N V N V N V N V N V N V N V N V N V N V N V N V N V N V N V N V N V N V N V N V N V N Rh Ho Rh Ho Rh Ho Rh Ho Rh Ho Rh Ho Rh Ho Rh Ho Rh Ho Rh Ho Rh Ho Rh Ho Rh Ho Rh Ho Rh Ho Rh Ho", "substrate_atoms": 60, "positions_from_the_learned_potential_A": [[-1.45, 4.35, 6.94], [-2.89, 5.8, 6.69], [-2.9, 2.9, 8.74], [-1.45, 4.35, 8.85], [-1.45, 4.35, 10.89], [-2.9, 2.9, 10.89], [-2.65, 2.88, 12.82], [-1.22, 4.32, 12.96], [-1.28, 4.3, 15.11], [-2.71, 2.88, 14.92], [-2.65, 2.79, 16.87], [-1.23, 4.33, 17.16], [-1.45, 7.25, 6.94], [-5.79, 2.9, 6.69], [-2.9, 5.79, 8.74], [-1.45, 7.24, 8.85], [-1.45, 7.25, 10.89], [-2.9, 5.8, 10.89], [-2.6, 5.77, 12.8], [-1.2, 7.21, 12.95], [-1.26, 7.22, 15.11], [-2.68, 5.78, 14.95], [-2.66, 5.78, 16.91], [-1.21, 7.21, 17.14], [-4.35, 4.35, 6.94], [0.0, 2.9, 6.69], [-2.9, 8.69, 8.74], [-4.34, 4.35, 8.85], [-4.35, 4.35, 10.89], [0.0, 0.0, 10.89], [-5.45, 2.89, 12.8], [-4.12, 4.36, 12.95], [-4.15, 4.38, 15.11], [-5.56, 2.89, 14.91], [-5.57, 2.99, 16.87], [-4.13, 4.35, 17.15], [1.45, 4.35, 6.94], [0.0, 5.8, 6.69], [0.0, 2.9, 8.74], [1.45, 4.35, 8.85], [1.45, 4.35, 10.89], [-0.0, 2.9, 10.89], [0.3, 2.94, 12.81], [1.72, 4.34, 12.96], [1.71, 4.37, 15.11], [0.23, 2.91, 14.92], [0.11, 2.87, 16.87], [1.71, 4.33, 17.16], [-1.45, 1.45, 6.94], [-2.89, 2.9, 6.69], [0.0, 5.79, 8.74], [-1.45, 1.45, 8.85], [-1.45, 1.45, 10.89], [-0.0, 5.8, 10.89], [0.28, 5.73, 12.82], [-1.22, 1.43, 12.96], [-1.23, 1.44, 15.08], [0.2, 5.77, 14.92], [0.37, 5.77, 16.87], [-1.22, 1.43, 17.41], [-1.22, 1.44, 31.71], [-0.5, 6.51, 30.22], [-1.22, 1.44, 28.35], [-0.49, 6.52, 26.63], [-1.22, 1.45, 24.87], [-0.51, 6.55, 23.09], [-1.22, 1.44, 21.28], [-0.63, 6.9, 19.47], [0.23, 4.34, 31.71], [-1.95, 3.61, 30.22], [0.23, 4.34, 28.35], [-1.94, 3.62, 26.63], [0.23, 4.34, 24.87], [-1.92, 3.63, 23.09], [0.23, 4.34, 21.35], [-1.55, 3.75, 19.49], [-4.12, 2.89, 31.71], [2.4, 5.06, 30.22], [-4.12, 2.89, 28.35], [2.4, 5.07, 26.63], [-4.12, 2.89, 24.87], [2.38, 5.05, 23.09], [-4.12, 2.89, 21.34], [2.02, 4.93, 19.49], [-2.67, 5.79, 31.71], [0.95, 2.16, 30.22], [-2.67, 5.79, 28.35], [0.95, 2.17, 26.63], [-2.67, 5.79, 24.87], [0.97, 2.14, 23.09], [-2.67, 5.79, 21.2], [-4.71, 4.67, 19.47]], "relaxed_positions_A": [[-1.45, 4.35, 6.94], [-2.89, 5.8, 6.69], [-2.9, 2.9, 8.74], [-1.45, 4.35, 8.85], [-1.45, 4.35, 10.89], [-2.9, 2.9, 10.89], [-3.09, 2.89, 12.85], [-1.54, 4.31, 12.97], [-1.42, 4.35, 15.08], [-2.87, 2.91, 14.94], [-3.01, 2.9, 16.87], [-1.5, 4.31, 17.2], [-1.45, 7.25, 6.94], [-5.79, 2.9, 6.69], [-2.9, 5.79, 8.74], [-1.45, 7.24, 8.85], [-1.45, 7.25, 10.89], [-2.9, 5.8, 10.89], [-2.84, 5.83, 12.83], [-1.4, 7.16, 12.97], [-1.44, 7.28, 15.09], [-2.89, 5.8, 15.02], [-2.88, 5.78, 16.94], [-1.41, 7.2, 17.2], [-4.35, 4.35, 6.94], [0.0, 2.9, 6.69], [-2.9, 8.69, 8.74], [-4.34, 4.35, 8.85], [-4.35, 4.35, 10.89], [0.0, 0.0, 10.89], [-5.62, 2.91, 12.84], [-4.36, 4.45, 12.96], [-4.34, 4.33, 15.07], [-5.81, 2.89, 14.94], [-5.67, 2.92, 16.87], [-4.38, 4.41, 17.2], [1.45, 4.35, 6.94], [0.0, 5.8, 6.69], [0.0, 2.9, 8.74], [1.45, 4.35, 8.85], [1.45, 4.35, 10.89], [0.0, 2.9, 10.89], [-0.01, 3.07, 12.84], [1.55, 4.37, 12.96], [1.42, 4.35, 15.08], [0.01, 2.88, 14.94], [-0.01, 3.02, 16.87], [1.51, 4.38, 17.19], [-1.45, 1.45, 6.94], [-2.89, 2.9, 6.69], [0.0, 5.79, 8.74], [-1.45, 1.45, 8.85], [-1.45, 1.45, 10.89], [0.0, 5.8, 10.89], [0.02, 5.6, 12.84], [-1.44, 1.44, 12.9], [-1.44, 1.44, 15.03], [-0.0, 5.82, 14.94], [0.01, 5.69, 16.87], [-1.44, 1.45, 17.19], [-1.43, 1.45, 31.57], [-0.71, 6.52, 30.08], [-1.43, 1.45, 28.22], [-0.71, 6.53, 26.5], [-1.43, 1.46, 24.74], [-0.72, 6.55, 23.01], [-1.43, 1.45, 21.23], [-0.84, 6.93, 19.48], [0.02, 4.35, 31.57], [-2.16, 3.62, 30.08], [0.02, 4.35, 28.22], [-2.16, 3.63, 26.5], [0.02, 4.35, 24.74], [-2.13, 3.64, 23.02], [0.02, 4.35, 21.35], [-1.76, 3.75, 19.5], [-4.33, 2.9, 31.57], [2.19, 5.07, 30.08], [-4.33, 2.9, 28.22], [2.19, 5.08, 26.5], [-4.33, 2.9, 24.74], [2.16, 5.07, 23.01], [-4.33, 2.91, 21.35], [1.78, 4.95, 19.47], [-2.88, 5.8, 31.57], [0.74, 2.17, 30.08], [-2.88, 5.8, 28.22], [0.74, 2.18, 26.5], [-2.88, 5.8, 24.74], [0.75, 2.15, 23.01], [-2.88, 5.81, 21.2], [-4.94, 4.68, 19.49]], "largest_force_eV_per_A": 0.063}, "run_times": ["structure search with the learned potential PET-MAD and D3 (92 atoms): 147 s on 16 vCPUs (AMD EPYC).", "r²SCAN+rVV10 relaxation of a slab in our DFT code, 6 runs (32 to 92 atoms): 87 to 1,243 s each on 16 vCPUs (Intel Xeon).", "r²SCAN+rVV10 single point of a slab in our DFT code, 5 runs (32 to 92 atoms): 52 to 571 s each on 16 vCPUs (Intel Xeon)."]}